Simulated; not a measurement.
{"formula": "Ba2AgTe4", "space_group": "P-4m2", "property": "orbital make-up of the electronic states", "method": {"name": "r²SCAN+rVV10, with Löwdin's projections of the states", "program": "our DFT code", "known_error": "In our tests on 61 crystals, our DFT code and VASP agreed within 0.05 eV on a centre and 1 point on a share nine times in ten, but another choice of orbitals often changes a share by 10 to 60% of itself, and typically moves a centre by 0.1 eV, or by 0.3 for an early metal's d and 0.7 for a metal's p."}, "notes": ["Our DFT code projects the states on free atoms' orbitals, made orthogonal by Löwdin's method, and our own script averages over energy, so counts and shares are approximate.", "A shell's centre is the mean energy of the middle 80% of its filled states, over all its element's atoms, and its marks are the means around their 10% and 90% points. Its count includes its share of the bonds, so a formally empty shell has one too.", "Energies are from the Fermi level, and states are counted down to −12 eV, or −17 for Ba 5p, Te 5s and Te 5p. A shell may have gaps between its marks, so its centre is a mean and needn't be a level. Weight in a distant band can pull a mark far out, and the centre too.", "Densities of states are of both spins, and are converged to about 5%, except beside narrow peaks and in dips. Those at the Fermi level are averaged over about 0.1 eV, so beside a steep edge they take in its tail.", "The rest of the states lies in shells that aren't named, such as most elements' outer s, or in no orbital, as between the atoms. Most metals' empty p shells aren't projected on, so their neighbours' counts and shares take in part of that weight.", "The empty d shell of Ba is projected on for the shares, and not for the counts.", "The d shell of Ba is wide enough to take in part of the neighbours' states, so its weight at the Fermi level can be too high.", "These states are calculated without spin–orbit coupling, which would split Ba 5p and Te 5p."], "structure": {"cell": {"a": 4.604, "c": 11.229}, "sites": [["Ag", "1a", 0, 0, 0], ["Ba", "2g", 0, 0.5, 0.2443], ["Te", "1c", 0.5, 0.5, 0.5], ["Te", "1d", 0, 0, 0.5], ["Te", "2g", 0, 0.5, 0.8571]], "relaxed_in": "r²SCAN+rVV10", "starting_structure": "a calculated one from the Alexandria database"}, "values": {"filled_shells": {"Ag 4d": {"electrons_per_atom": 9.9, "centre_eV": -3.98, "lower_mark_eV": -4.4, "upper_mark_eV": -2.5}, "Ba 5p": {"electrons_per_atom": 6.0, "centre_eV": -12.99, "lower_mark_eV": -13.2, "upper_mark_eV": -12.2}, "Te 5s": {"electrons_per_atom": 1.9, "centre_eV": -10.5, "lower_mark_eV": -12.3, "upper_mark_eV": -8.5}, "Te 5p": {"electrons_per_atom": 4.8, "centre_eV": -2.01, "lower_mark_eV": -4.3, "upper_mark_eV": -0.5}}, "states_at_the_fermi_level_per_eV_per_atom": 0.4, "mean_states_per_eV_per_atom_in_ranges_from_the_fermi_level": {"−1.5 to 0 eV": 0.89, "−0.3 to 0 eV": 0.59, "0 to 0.3 eV": 0.21, "0 to 1.5 eV": 0.14}, "shares_at_the_fermi_level_percent": {"Te 5p": 82, "Ag 4d": 7, "Ba 5d": 6, "Te 5s": 2, "the rest": 3}, "states_at_the_fermi_level_per_eV_per_atom_of_its_element": {"Ag 4d": 0.2, "Ba 5d": 0.088, "Te 5s": 0.013, "Te 5p": 0.58}}, "ground_state": {"method": "r²SCAN+rVV10", "program": "our DFT code", "energy_above_hull_meV_per_atom": 29, "magnetic_order": "none"}, "notes_on_the_results": {"notes": ["Within 1.5 eV of the Fermi level the density of states, per eV and atom and averaged over about 0.1 eV, is highest (1.48) at −1.15 eV. It stays above half of that from −2.08 to −0.58 eV, which reaches beyond those 1.5 eV. Within 1.5 eV of the Fermi level it is lowest (0.12) at +0.75 eV.", "The remaining notes are on the crystal's structure and ground state.", "Spin–orbit coupling takes the ground state's density of states at the Fermi level from 0.40 to 0.31 per eV per atom."]}, "run_times": {"this_property": ["Our DFT code, r²SCAN+rVV10 single point with density of states, 2 runs (7 atoms, 256 k-points, 1,176-point k-mesh for the density of states): 30 to 32 s each on 16 vCPUs (AMD EPYC).", "Of these, the runs added for the analysis of the shells (methods run: r²SCAN+rVV10) used 8.0 vCPU-minutes.", "Of these, the runs added for the analysis of the Fermi level (methods run: r²SCAN+rVV10) used 8.5 vCPU-minutes.", "A calculation may also rest on runs that weren't added for it."]}}